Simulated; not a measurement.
{"conductor": "Ru (hcp)", "boundary": "(10-12)[1-210] symmetric tilt boundary", "disorientation_deg": 85, "guest": "Ni", "series": ["The resistance that guests add to the (10-12)[1-210] symmetric tilt boundary of Ru (hcp)", "The resistance that Ni adds to conductors' grain boundaries"], "method": "Landauer transmission at zero bias between two semi-infinite perfect crystals, from plane-wave PAW DFT in our DFT code, in r²SCAN, PBEsol and LAK (the meta-GGA of Lebeda, Aschebrock and Kümmel), all on one structure. The junction's potential comes from a slab of 62 atoms, with about 15 Å or more of each crystal, k-points that span 38 Å or more, a Gaussian smearing of 0.1 eV and no search for lower electronic states. Each crystal's potential comes from a bulk run of its own. The plane waves fade out smoothly around 480 eV in r²SCAN, 360 eV in PBEsol and 570 eV in LAK. The conductance per area, G, is averaged over the electrons' energies at 300 K, with the atoms at rest, and is summed over 1,382 inequivalent k-points in r²SCAN, which the program refined. With G₁ and G₂ the perfect crystals' ballistic conductances, the specific resistance is 1/G − (1/G₁ + 1/G₂)/2, a formula that takes the arriving electrons' directions to be randomised. 1 fΩ m² is 10⁻¹⁵ Ω m². Those sizes and methods are of the cell with 5.84 guests per nm². The clean boundary has the same cutoffs, in its own repeat.", "structure_found_by": "The clean boundary is flat, ordered and at 0 K. 2,447 trials on interatomic potentials, ranked by the learned potential PET-MAD, proposed its forms. r²SCAN relaxed the best in a periodic bicrystal, whose boundaries are about 13 Å apart, and this is the lowest that ended soundly, or the simplest that ties with it. It was then set between two perfect crystals at r²SCAN's lattice, which were held at the offset of that bicrystal's grains, and r²SCAN relaxed the 19 Å between them again, in a slab with about 7 Å or more of each. At 1.46 guests per nm², a learned potential proposed the guest's sites, r²SCAN relaxed 6 of them, and the lowest sound one was taken. Each denser cell starts from that site in a smaller repeat, with no new search, so it needn't be the lowest form at its coverage, and whether it would form wasn't calculated. Every cell was relaxed as a bicrystal with guests at one of its two boundaries, whose grains could part and slide, and then between perfect crystals as the clean one was. The guests are an ordered array, and not a random one. The dilute guest had no moment over 0.1 μB, so no cell has spin.", "tests": "On 15 ordered grain boundaries in 11 conductors, 25 Å of each crystal in the slab changed the resistance by at most 0.5%. Relaxing a region about 10 Å thicker around each of those boundaries changed its resistance by at most 2%. As a second code, SIESTA with TBtrans repeated 200 of our smaller ordered boundaries in PBEsol, on the same structures and by the same formula. Of those, 95 had a guest, and 183 were drawn at random. It gave no result on 2 more. Our DFT code's whole resistance differed from SIESTA's by a median 1.3%, and by at most 20%. In seven null tests, in which the guest was the host's own atom in a shaken supercell, the resistance came within 1.5% of the clean boundary's, and our margin for a real change is twice that. Without the refined run, what the guests add in the main method moved by a median 0.2% of the clean boundary's resistance, and by at most 3%, in 51 cells of 19 cases. A null test at copper's coherent twin was then 3.6% off, so without that run the margin is 7% at a boundary that reflects under a tenth.", "lab_check": "We found no usable measurement of what a known amount of an impurity adds to a boundary's resistance. On elemental metals' clean boundaries this method missed its lab check, as in earlier studies, since real polycrystals resisted up to several times as much.", "the_dilute_site": {"about": "In r²SCAN, PBEsol and RPBE, on r²SCAN's structures, scaled to each method's lattice, at a fixed length and at 0 K. A negative energy favours the boundary over the guest's lowest site in the bulk. In 20 tests, twice the area moved such an energy by about 0.04 eV on average (3 to 6% of the mean size), and by 0.2 eV at most. The lab check above isn't of these energies.", "sort": "in place of Ru", "distance_from_the_boundary's_plane_A": 0.0}, "by_coverage": [{"guests_per_nm2": 1.46, "guests'_spacing_along_their_rows_and_between_those_A": [8.3, 8.2], "doubts": ["Some of these results are doubtful; see the notes after them."], "results": {"r²SCAN": {"specific_resistance_fOhm_m2": 0.522, "conductance_per_fOhm_m2": 0.9129, "perfect_crystal's_ballistic_conductance_per_fOhm_m2": 1.74, "percent_of_channels_reflected": 47.6, "program's_estimate_of_the_k_sum's_error_in_the_conductance_percent": 0.8}, "PBEsol": {"specific_resistance_fOhm_m2": 0.523, "conductance_per_fOhm_m2": 0.9092, "perfect_crystal's_ballistic_conductance_per_fOhm_m2": 1.73, "percent_of_channels_reflected": 47.5, "program's_estimate_of_the_k_sum's_error_in_the_conductance_percent": 0.9}, "LAK": {"specific_resistance_fOhm_m2": 0.525, "conductance_per_fOhm_m2": 0.9115, "perfect_crystal's_ballistic_conductance_per_fOhm_m2": 1.75, "percent_of_channels_reflected": 47.9, "program's_estimate_of_the_k_sum's_error_in_the_conductance_percent": 0.9}}, "clean_boundary's_specific_resistance_fOhm_m2": {"r²SCAN": 0.544, "PBEsol": 0.544, "LAK": 0.55}, "added_resistance_fOhm_m2": {"r²SCAN": -0.022, "PBEsol": -0.021, "LAK": -0.025}, "added_as_percent_of_the_clean": {"r²SCAN": -4, "PBEsol": -4, "LAK": -5}, "agreement": "All 3 methods with a value have it lower the resistance, by 4% to 5%.", "in_r²SCAN": {"guest's_neighbours_within_1.25_times_its_shortest_bonds_A": {"Ru": [2.5, 2.5, 2.5, 2.5, 2.58, 2.59, 2.59, 2.59, 2.59, 2.71, 2.71]}, "widening_over_the_clean_boundary_A": -0.05, "grains'_slide_from_the_start_A": 0.0, "largest_change_in_a_distance_under_3.5_A_from_the_start_A": 0.01, "guest's_Bader_charge_e": -0.02}, "notes_on_the_results": {"doubts": ["In r²SCAN and PBEsol and LAK this cell or the clean one lacks the second, refined self-consistent run, so their difference is less sure.", "In the transmission's longer slab r²SCAN leaves a force of 0.13 eV/Å on a relaxed atom."]}}, {"guests_per_nm2": 2.92, "guests'_spacing_along_their_rows_and_between_those_A": [5.4, 6.3], "doubts": ["Some of these results are doubtful; see the notes after them."], "results": {"r²SCAN": {"specific_resistance_fOhm_m2": 0.504, "conductance_per_fOhm_m2": 0.9268, "perfect_crystal's_ballistic_conductance_per_fOhm_m2": 1.74, "percent_of_channels_reflected": 46.7, "program's_estimate_of_the_k_sum's_error_in_the_conductance_percent": 0.8}, "PBEsol": {"specific_resistance_fOhm_m2": 0.506, "conductance_per_fOhm_m2": 0.9218, "perfect_crystal's_ballistic_conductance_per_fOhm_m2": 1.73, "percent_of_channels_reflected": 46.7, "program's_estimate_of_the_k_sum's_error_in_the_conductance_percent": 0.8}, "LAK": {"specific_resistance_fOhm_m2": 0.505, "conductance_per_fOhm_m2": 0.9275, "perfect_crystal's_ballistic_conductance_per_fOhm_m2": 1.75, "percent_of_channels_reflected": 46.9, "program's_estimate_of_the_k_sum's_error_in_the_conductance_percent": 0.8}}, "clean_boundary's_specific_resistance_fOhm_m2": {"r²SCAN": 0.544, "PBEsol": 0.544, "LAK": 0.55}, "added_resistance_fOhm_m2": {"r²SCAN": -0.04, "PBEsol": -0.038, "LAK": -0.045}, "added_as_percent_of_the_clean": {"r²SCAN": -7, "PBEsol": -7, "LAK": -8}, "agreement": "All 3 methods with a value have it lower the resistance, by 7% to 8%.", "in_r²SCAN": {"guest's_neighbours_within_1.25_times_its_shortest_bonds_A": {"Ru": [2.49, 2.49, 2.49, 2.49, 2.58, 2.58, 2.58, 2.58, 2.6, 2.7, 2.7]}, "widening_over_the_clean_boundary_A": -0.1, "grains'_slide_from_the_start_A": 0.0, "largest_change_in_a_distance_under_3.5_A_from_the_start_A": 0.09, "guest's_Bader_charge_e": -0.02}, "notes_on_the_results": {"doubts": ["In r²SCAN and PBEsol and LAK this cell or the clean one lacks the second, refined self-consistent run, so their difference is less sure.", "In the transmission's longer slab r²SCAN leaves a force of 0.13 eV/Å on a relaxed atom."]}}, {"guests_per_nm2": 5.84, "guests'_spacing_along_their_rows_and_between_those_A": [2.7, 6.3], "doubts": ["Some of these results are doubtful; see the notes after them."], "results": {"r²SCAN": {"specific_resistance_fOhm_m2": 0.463, "conductance_per_fOhm_m2": 0.9646, "perfect_crystal's_ballistic_conductance_per_fOhm_m2": 1.74, "percent_of_channels_reflected": 44.7, "program's_estimate_of_the_k_sum's_error_in_the_conductance_percent": 0.8}, "PBEsol": {"specific_resistance_fOhm_m2": 0.472, "conductance_per_fOhm_m2": 0.9532, "perfect_crystal's_ballistic_conductance_per_fOhm_m2": 1.73, "percent_of_channels_reflected": 45.0, "program's_estimate_of_the_k_sum's_error_in_the_conductance_percent": 0.7}, "LAK": {"specific_resistance_fOhm_m2": 0.459, "conductance_per_fOhm_m2": 0.9701, "perfect_crystal's_ballistic_conductance_per_fOhm_m2": 1.75, "percent_of_channels_reflected": 44.5, "program's_estimate_of_the_k_sum's_error_in_the_conductance_percent": 0.8}}, "clean_boundary's_specific_resistance_fOhm_m2": {"r²SCAN": 0.544, "PBEsol": 0.544, "LAK": 0.55}, "added_resistance_fOhm_m2": {"r²SCAN": -0.081, "PBEsol": -0.072, "LAK": -0.091}, "added_as_percent_of_the_clean": {"r²SCAN": -15, "PBEsol": -13, "LAK": -17}, "agreement": "All 3 methods with a value have it lower the resistance, by 13% to 17%.", "in_r²SCAN": {"guest's_neighbours_within_1.25_times_its_shortest_bonds_A": {"Ru": [2.46, 2.46, 2.46, 2.46, 2.55, 2.55, 2.55, 2.55, 2.58], "Ni": [2.7, 2.7]}, "widening_over_the_clean_boundary_A": -0.22, "grains'_slide_from_the_start_A": 0.0, "largest_change_in_a_distance_under_3.5_A_from_the_start_A": 0.13, "guest's_Bader_charge_e": 0.0}, "notes_on_the_results": {"doubts": ["In r²SCAN and PBEsol and LAK this cell or the clean one lacks the second, refined self-consistent run, so their difference is less sure.", "In the transmission's longer slab r²SCAN leaves a force of 0.12 eV/Å on a relaxed atom."]}}], "the_boundary": {"about": "In r²SCAN, for the clean boundary in the periodic bicrystal. A bond joins atoms within 3.24 Å. An atom is disturbed if its neighbours lie, as a root mean square, over a tenth of the shortest bond from their places in either grain.", "lattice_constants_A": [2.704, 2.704, 4.262], "energy_J_m2": 0.97, "excess_volume_A3_per_A2": 0.09, "repeat's_area_A2": 17.1, "the_boundary's_plane_is": "a mirror", "disturbed_atoms_per_nm2": 11.7, "net_bonds_missing_per_nm2": 0.0, "shortest_distances_A": {"bicrystal": {"Ru–Ru": 2.53}, "bulk": {"Ru–Ru": 2.64}}}, "structure_at_5.84_guests_per_nm2": {"guest's_place_among_the_atoms_between_counted_from_0": 12, "repeat_in_the_plane_A": [[2.7041, 0.0, 0.0], [0.0, 6.3328, 0.0]], "lower_crystal": {"fills_the_heights_below_A": 3.199, "vectors_A": [[-2.7041, 0.0, 0.0], [0.0, -6.3328, 0.0], [1.352, 1.732, 1.5762]], "atoms_A": [["Ru", 0.0, 4.459, 6.089], ["Ru", 1.352, 3.602, 8.19]]}, "atoms_between_A": [["Ru", 0.0, 4.738, 3.463], ["Ru", 1.352, 2.736, 4.508], ["Ru", 1.352, 0.151, 5.027], ["Ru", 0.0, 4.461, 6.086], ["Ru", 0.0, 1.867, 6.618], ["Ru", 1.352, 6.189, 7.666], ["Ru", 1.352, 3.6, 8.175], ["Ru", 0.0, 1.598, 9.24], ["Ru", 0.0, 5.356, 9.786], ["Ru", 1.352, 3.372, 10.759], ["Ru", 1.352, 0.683, 11.305], ["Ru", 0.0, 5.003, 12.586], ["Ni", 0.0, 2.427, 12.586], ["Ru", 1.352, 0.684, 13.868], ["Ru", 1.352, 3.373, 14.414], ["Ru", 0.0, 5.357, 15.387], ["Ru", 0.0, 1.599, 15.932], ["Ru", 1.352, 3.601, 16.997], ["Ru", 1.352, 6.19, 17.507], ["Ru", 0.0, 1.868, 18.555], ["Ru", 0.0, 4.463, 19.086], ["Ru", 1.352, 0.153, 20.146], ["Ru", 1.352, 2.737, 20.665], ["Ru", 0.0, 4.739, 21.71]], "upper_crystal": {"fills_the_heights_above_A": 21.974, "vectors_A": [[2.7041, 0.0, 0.0], [0.0, 6.3328, 0.0], [-1.352, -1.732, 1.5762]], "atoms_A": [["Ru", 1.352, 3.604, 16.983], ["Ru", 0.0, 4.461, 19.084]]}}, "run_times": ["r²SCAN relaxation between two leads, in our DFT code, 2 runs (42 atoms): 48 to 61 s each on 16 vCPUs (AMD EPYC).", "r²SCAN relaxation of a bicrystal and its third vector, in our DFT code, 2 runs (128 atoms): 177 to 179 s each on 32 vCPUs (AMD EPYC, Intel Xeon).", "r²SCAN relaxation between two leads, in our DFT code (168 atoms): 24 s on one H100.", "r²SCAN transmission in our DFT code, 2 runs (124 to 248 atoms): 133 to 372 s each on one H100.", "PBEsol transmission in our DFT code, 2 runs (124 to 248 atoms): 124 to 317 s each on one H100.", "LAK transmission in our DFT code, 2 runs (124 to 248 atoms): 184 to 370 s each on one H100.", "r²SCAN transmission in our DFT code, 2 runs (62 atoms): 367 to 1,273 s each on 16 vCPUs (AMD EPYC).", "PBEsol transmission in our DFT code, 2 runs (62 atoms): 295 to 1,758 s each on 16 vCPUs (AMD EPYC, Intel Xeon).", "LAK transmission in our DFT code, 2 runs (62 atoms): 379 to 1,328 s each on 16 vCPUs (AMD EPYC).", "r²SCAN relaxation of a bicrystal and its third vector, in our DFT code, 4 runs (32 to 64 atoms): 26 to 247 s each on 16 vCPUs (AMD EPYC, Intel Xeon).", "r²SCAN relaxation between two leads, in our DFT code (84 atoms): 78 s on 32 vCPUs (AMD EPYC)."]}